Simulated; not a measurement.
{"formula": "MgAg5Ga2", "space_group": "I4/mmm", "property": "plasma frequency and Fermi velocity", "method": {"name": "r²SCAN", "program": "The DFT code and BoltzTraP2 26.3.1", "known_error": "In our tests on 28 metals, its plasma frequencies missed the measured ones by 13% in the median and were mostly too high, most of all in the magnets Fe and FeSn, at 1.7 and 2.6 times the measured."}, "notes": ["BoltzTraP2 interpolated the bands from 2393 irreducible k-points. The sums over the Fermi surface are at 300 K, without spin–orbit coupling. The plasma frequency is Drude's, unscreened. All electrons are taken to have one mean free path λ, which isn't calculated. Correlations that make electrons heavier are left out."], "caution": "The crystal's structure or ground state is in some doubt; see the notes after the results.", "values": {"plasma_frequency_eV": 7.84, "rms_fermi_velocity_1e5_m_per_s": 11.8, "resistivity_times_mean_free_path_1e-16_ohm_m2": 9.7, "lowest_plasma_frequency_eV": 7.61, "highest_plasma_frequency_eV": 8.28, "resistivity_times_mean_free_path_along_best_axis_1e-16_ohm_m2": 8.9, "resistivity_times_mean_free_path_along_worst_axis_1e-16_ohm_m2": 10.1}, "structure": {"cell": {"a": 5.955, "c": 7.715}, "sites": [["Mg", "2a", 0, 0, 0], ["Ag", "2b", 0, 0, 0.5], ["Ag", "8f", 0.25, 0.25, 0.25], ["Ga", "4c", 0, 0.5, 0]], "relaxed_in": "r²SCAN", "starting_structure": "a calculated one from the Alexandria database"}, "ground_state": {"method": "r²SCAN", "program": "dft", "energy_above_hull_meV_per_atom": 39, "magnetic_order": "none"}, "notes_on_the_results": {"notes": ["The plasma frequency is 7.61 eV in the ab plane and 8.28 along c, with a root mean square of 7.84. On their own k-mesh, these sums have 0.29 states per eV and atom at the Fermi level.", "The resistivity times λ is 10.1 × 10⁻¹⁶ Ω m² in the ab plane and 8.90 along c, with a harmonic mean of 9.70.", "The remaining notes are on the crystal's structure and ground state.", "The crystal's relaxation moved far from the starting structure."]}, "run_times": {"this_property": ["r²SCAN single point with band energies, 2 runs (8 atoms, 7×7×7 k-mesh): 13 s (bands at 59 k-points) and 19 s (bands at 150 k-points) on 4 vCPUs (AMD EPYC).", "r²SCAN single point with band energies, 8 runs (8 atoms, 7×7×7 k-mesh): from 12 s (bands at 349 k-points) to 18 s (bands at 1,196 k-points) on 16 vCPUs (AMD EPYC), summing to 1.9 min.", "BoltzTraP2, band interpolation and Boltzmann transport, 5 runs (8 atoms, 5 bands): from 11 s (150 irreducible k-points) to 51 s (2,393 irreducible k-points) on 4 vCPUs (AMD EPYC), summing to 1.7 min.", "Together these used 40 vCPU-minutes."]}}